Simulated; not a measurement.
{"material": "Zn(0001) on Ta₂C(0001) (anti-CdI₂ structure)", "family": "metal films on conducting carbides and nitrides", "design": {"metal": "Zn(0001)", "substrate": "Ta2C(0001)"}, "interface": "Zn(0001) on Ta₂C(0001) (anti-CdI₂ structure)", "metal_structure": "hcp", "model": "A clean film on a clean face, at 0 K. It is strained to a common cell with at least six of its atoms to a layer, and never to a smaller one or a multiple of that, even where the two lattices match, so it usually meets the face at many different sites. The work of adhesion is the work to part them, or twice the metal's surface energy if that is less. The contact angle follows from it by the Young–Dupré equation.", "method": "r²SCAN+rVV10 with PAW at 450 eV, in the DFT code. The learned potential PET-MAD searched for the face's reconstruction and the film's placing, and DFT relaxed the lowest that it found, with the ceramic's lower half held and the film's outer layers rigid. There is no dipole correction. Each material's crystal and surface energy, and an insulator's band edges, were calculated once beforehand, and aren't among this design's timed runs.", "check_against_measurements": {"summary": "The work of adhesion was compared with published wetting, mostly read at second hand (Samsonov 1980, Xiao 1996, Nicholas 1998, Frage 2002, and others). Nearly all is of liquid drops, whose works were divided by 0.78, the median ratio of the liquids' measured tensions to the calculated surface energies. Only six pairs on these crystals were scored, too few for a verdict. Changes between Ag, Cu, Co and Ni on TiN were 0.89 J/m² off, against 1.68 for predicting none. The one change of substrate was 2.7 J/m² off, against a single doubtful angle for Co on ZrN, so the least change is supported only for a change of metal. On TiN and TiC, Ag, Cu, Co and Sn came out 0.5 to 1.2 J/m² too high. Pairs that reacted in the laboratory or were disputed were left out, though some are allowed here, such as Co on TiC. The angle was not scored, and the height is unchecked. Those six are all on the rock salt structure. Two that were found later, Cu on Mo₂C and Ag on Ti₂SnC, were missed by 0.1 and 0.2 J/m². The second was calculated to wet fully, so its value is just twice silver's surface energy. The other structures are unchecked, as are films of Sb, Bi and compounds.", "properties": {"work of adhesion": {"bar": "missed, with an error in a change of 1.30 J/m² where at most 0.45 was allowed, on 4 independent changes where 8 were needed", "least_change_taken_as_resolved": "1.5 J/m²"}}}, "work_of_adhesion_J_per_m2": 1.15, "work_to_part_J_per_m2": 3.43, "work_to_part_before_sides_relax_J_per_m2": 3.94, "work_to_part_by_PET_MAD_J_per_m2": 3.11, "given_back_as_sides_relax_J_per_m2": {"film": 0.43, "ceramic": 0.08}, "contact_angle_degrees": 0, "metal_surface_energy_J_per_m2": 0.58, "ceramic_surface_energy_mean_of_both_faces_J_per_m2": 3.41, "first_layer_above_highest_ceramic_atom_angstrom": 2.12, "first_layer_to_nearest_ceramic_atom": {"Zn–Ta": {"least_angstrom": 2.65, "mean_angstrom": 2.71, "film_atoms": 13, "film_atoms_near_the_least": 13, "near_means_within_angstrom": 0.35}, "Zn–C": {"least_angstrom": 3.55, "mean_angstrom": 3.71, "film_atoms": 13, "film_atoms_near_the_least": 12, "near_means_within_angstrom": 0.35}}, "in_the_top_angstrom_of_a_cell_of_the_bare_face": "1 Ta", "area_angstrom2": 75.0, "film_principal_strains": [-0.0137, -0.0137], "angle_as_laid_between_film_shortest_in_plane_bond_and_face_shortest_repeat_degrees": 13.9, "k_mesh": [3, 3, 1], "crystals": ["Ta₂C is indexed in P-3m1, with a = 3.103 Å, c = 4.933 Å, as DFT relaxed it. It started from the Crystallography Open Database's entry 8101059, which PET-MAD relaxed first."], "structure_relaxed_by_PET_MAD": {"cell_angstrom": [[-4.654, 8.061, 0.0], [-9.308, 0.0, 0.0], [0.0, 0.0, 28.012]], "elements": ["Ta", "Ta", "Ta", "Ta", "Ta", "Ta", "Ta", "Ta", "Ta", "C", "C", "C", "C", "C", "C", "C", "C", "C", "Ta", "Ta", "Ta", "Ta", "Ta", "Ta", "Ta", "Ta", "Ta", "Ta", "Ta", "Ta", "Ta", "Ta", "Ta", "Ta", "Ta", "Ta", "C", "C", "C", "C", "C", "C", "C", "C", "C", "Ta", "Ta", "Ta", "Ta", "Ta", "Ta", "Ta", "Ta", "Ta", "Zn", "Zn", "Zn", "Zn", "Zn", "Zn", "Zn", "Zn", "Zn", "Zn", "Zn", "Zn", "Zn", "Zn", "Zn", "Zn", "Zn", "Zn", "Zn", "Zn", "Zn", "Zn", "Zn", "Zn", "Zn", "Zn", "Zn", "Zn", "Zn", "Zn", "Zn", "Zn", "Zn", "Zn", "Zn", "Zn", "Zn", "Zn", "Zn", "Zn", "Zn", "Zn", "Zn", "Zn", "Zn", "Zn", "Zn", "Zn", "Zn", "Zn", "Zn", "Zn"], "positions_angstrom": [[-1.55, 0.895, 5.5], [-4.653, 0.895, 5.5], [-7.756, 0.895, 5.5], [-3.101, 3.582, 5.5], [-6.204, 3.582, 5.5], [-9.307, 3.582, 5.5], [-4.653, 6.269, 5.5], [-7.756, 6.269, 5.5], [-10.858, 6.269, 5.5], [-13.962, 8.061, 6.71], [-7.756, 8.061, 6.71], [-10.859, 8.061, 6.71], [-10.859, 2.687, 6.71], [-4.654, 2.687, 6.71], [-7.756, 2.687, 6.71], [-12.411, 5.374, 6.71], [-6.205, 5.374, 6.71], [-9.308, 5.374, 6.71], [-3.103, 1.791, 7.956], [-6.206, 1.791, 7.956], [-9.308, 1.791, 7.956], [-4.654, 4.478, 7.956], [-7.757, 4.478, 7.956], [-10.86, 4.478, 7.956], [-6.206, 7.166, 7.956], [-9.308, 7.166, 7.956], [-12.411, 7.166, 7.956], [-1.552, 0.894, 10.372], [-4.654, 0.921, 10.389], [-7.751, 0.896, 10.372], [-3.119, 3.594, 10.43], [-6.186, 3.595, 10.43], [-9.309, 3.589, 10.373], [-4.652, 6.251, 10.43], [-7.734, 6.26, 10.389], [-10.879, 6.259, 10.389], [0.007, -0.017, 11.635], [-3.099, -0.004, 11.602], [-6.199, 0.005, 11.602], [-1.566, 2.693, 11.635], [-4.654, 2.705, 11.703], [-7.74, 2.701, 11.634], [-3.113, 5.364, 11.702], [-6.186, 5.368, 11.703], [-9.31, 5.377, 11.602], [-3.1, 1.753, 12.893], [-6.22, 1.768, 12.91], [-9.305, 1.793, 12.775], [-4.65, 4.48, 13.1], [-7.789, 4.497, 12.893], [-10.828, 4.477, 12.91], [-6.216, 7.193, 12.91], [-9.306, 7.165, 12.814], [-12.376, 7.187, 12.892], [-6.769, 5.778, 15.266], [-8.049, 7.937, 15.133], [-10.604, 7.867, 15.132], [-13.894, 6.874, 15.121], [-9.376, 10.056, 15.266], [-12.655, 9.144, 15.023], [-15.228, 9.08, 15.022], [-11.413, 11.402, 15.119], [-13.999, 11.337, 15.026], [-16.578, 11.287, 15.119], [-13.921, 13.752, 15.135], [-16.433, 13.722, 15.265], [-9.308, 12.541, 15.942], [-14.697, 7.417, 17.767], [-7.188, 9.259, 17.343], [-9.681, 8.599, 17.638], [-12.197, 7.951, 17.343], [-8.945, 11.033, 17.891], [-11.504, 10.429, 17.759], [-13.97, 9.846, 17.305], [-10.801, 12.961, 17.889], [-13.217, 12.33, 17.352], [-15.71, 11.691, 17.761], [-7.885, 6.756, 17.642], [-10.378, 6.123, 17.639], [-17.506, 13.608, 17.898], [-6.449, 6.335, 20.142], [-8.239, 8.196, 20.142], [-10.745, 7.576, 20.142], [-13.251, 6.956, 20.142], [-10.029, 10.056, 20.142], [-12.535, 9.436, 20.142], [-15.041, 8.816, 20.142], [-11.819, 11.916, 20.142], [-14.325, 11.296, 20.142], [-16.832, 10.676, 20.142], [-13.609, 13.777, 20.142], [-16.116, 13.157, 20.142], [-9.313, 12.536, 20.142], [-14.683, 7.369, 22.512], [-7.165, 9.229, 22.512], [-9.671, 8.609, 22.512], [-12.177, 7.989, 22.512], [-8.955, 11.09, 22.512], [-11.461, 10.469, 22.512], [-13.967, 9.849, 22.512], [-10.745, 12.95, 22.512], [-13.251, 12.33, 22.512], [-15.758, 11.71, 22.512], [-7.881, 6.749, 22.512], [-10.387, 6.129, 22.512], [-17.548, 13.57, 22.512]]}, "structure_relaxed_by_DFT": {"cell_angstrom": [[-4.654, 8.061, 0.0], [-9.308, 0.0, 0.0], [0.0, 0.0, 28.012]], "elements": ["Ta", "Ta", "Ta", "Ta", "Ta", "Ta", "Ta", "Ta", "Ta", "C", "C", "C", "C", "C", "C", "C", "C", "C", "Ta", "Ta", "Ta", "Ta", "Ta", "Ta", "Ta", "Ta", "Ta", "Ta", "Ta", "Ta", "Ta", "Ta", "Ta", "Ta", "Ta", "Ta", "C", "C", "C", "C", "C", "C", "C", "C", "C", "Ta", "Ta", "Ta", "Ta", "Ta", "Ta", "Ta", "Ta", "Ta", "Zn", "Zn", "Zn", "Zn", "Zn", "Zn", "Zn", "Zn", "Zn", "Zn", "Zn", "Zn", "Zn", "Zn", "Zn", "Zn", "Zn", "Zn", "Zn", "Zn", "Zn", "Zn", "Zn", "Zn", "Zn", "Zn", "Zn", "Zn", "Zn", "Zn", "Zn", "Zn", "Zn", "Zn", "Zn", "Zn", "Zn", "Zn", "Zn", "Zn", "Zn", "Zn", "Zn", "Zn", "Zn", "Zn", "Zn", "Zn", "Zn", "Zn", "Zn", "Zn"], "positions_angstrom": [[-1.55, 0.895, 5.5], [-4.653, 0.895, 5.5], [-7.756, 0.895, 5.5], [-3.101, 3.582, 5.5], [-6.204, 3.582, 5.5], [-9.307, 3.582, 5.5], [-4.653, 6.269, 5.5], [-7.756, 6.269, 5.5], [-10.858, 6.269, 5.5], [-13.962, 8.061, 6.71], [-7.756, 8.061, 6.71], [-10.859, 8.061, 6.71], [-10.859, 2.687, 6.71], [-4.654, 2.687, 6.71], [-7.756, 2.687, 6.71], [-12.411, 5.374, 6.71], [-6.205, 5.374, 6.71], [-9.308, 5.374, 6.71], [-3.103, 1.791, 7.956], [-6.206, 1.791, 7.956], [-9.308, 1.791, 7.956], [-4.654, 4.478, 7.956], [-7.757, 4.478, 7.956], [-10.86, 4.478, 7.956], [-6.206, 7.166, 7.956], [-9.308, 7.166, 7.956], [-12.411, 7.166, 7.956], [-1.552, 0.89, 10.408], [-4.657, 0.912, 10.414], [-7.754, 0.896, 10.408], [-3.122, 3.587, 10.46], [-6.192, 3.595, 10.46], [-9.312, 3.583, 10.408], [-4.65, 6.249, 10.46], [-7.742, 6.261, 10.414], [-10.875, 6.258, 10.414], [0.011, -0.012, 11.65], [-3.106, -0.013, 11.617], [-6.196, 0.002, 11.616], [-1.567, 2.68, 11.651], [-4.661, 2.699, 11.714], [-7.755, 2.701, 11.65], [-3.112, 5.361, 11.714], [-6.192, 5.371, 11.713], [-9.318, 5.38, 11.616], [-3.108, 1.736, 12.895], [-6.236, 1.77, 12.904], [-9.309, 1.79, 12.838], [-4.655, 4.477, 13.085], [-7.802, 4.508, 12.895], [-10.83, 4.462, 12.904], [-6.209, 7.199, 12.903], [-9.309, 7.164, 12.845], [-12.364, 7.187, 12.896], [-6.709, 5.881, 15.238], [-8.088, 8.009, 15.148], [-10.653, 7.8, 15.148], [-13.785, 6.9, 15.112], [-9.5, 10.059, 15.24], [-12.617, 9.206, 15.11], [-15.196, 9.006, 15.109], [-11.5, 11.481, 15.113], [-14.081, 11.34, 15.109], [-16.609, 11.171, 15.113], [-13.843, 13.744, 15.149], [-16.376, 13.614, 15.241], [-9.311, 12.538, 15.841], [-14.707, 7.382, 17.593], [-7.164, 9.239, 17.499], [-9.66, 8.599, 17.579], [-12.181, 7.984, 17.498], [-8.922, 11.039, 17.774], [-11.456, 10.443, 17.592], [-13.965, 9.85, 17.451], [-10.804, 12.95, 17.774], [-13.241, 12.327, 17.5], [-15.732, 11.727, 17.592], [-7.892, 6.748, 17.572], [-10.378, 6.143, 17.582], [-17.516, 13.624, 17.773], [-6.448, 6.336, 19.986], [-8.238, 8.196, 19.986], [-10.744, 7.576, 19.986], [-13.251, 6.956, 19.986], [-10.028, 10.056, 19.986], [-12.535, 9.436, 19.986], [-15.041, 8.816, 19.986], [-11.819, 11.917, 19.986], [-14.325, 11.297, 19.986], [-16.831, 10.676, 19.986], [-13.609, 13.777, 19.986], [-16.115, 13.157, 19.986], [-9.312, 12.537, 19.986], [-14.683, 7.369, 22.357], [-7.164, 9.23, 22.357], [-9.67, 8.609, 22.357], [-12.177, 7.989, 22.357], [-8.954, 11.09, 22.357], [-11.461, 10.47, 22.357], [-13.967, 9.85, 22.357], [-10.744, 12.95, 22.357], [-13.251, 12.33, 22.357], [-15.757, 11.71, 22.357], [-7.88, 6.749, 22.357], [-10.386, 6.129, 22.357], [-17.547, 13.57, 22.357]]}, "work_of_adhesion_is_capped": "The calculated work to part is larger than the metal's own work of cohesion, so the work of adhesion is the latter. The work to part is the interface's, and a margin of under about 0.1 J/m² doesn't settle which would break first.", "run_times": ["search of a film's placings with PET-MAD (106 atoms): 77 s on 16 vCPUs (AMD EPYC).", "r²SCAN+rVV10 relaxation of a slab, 5 runs (52 to 106 atoms): 66 to 417 s each on 16 vCPUs (Intel Xeon)."]}